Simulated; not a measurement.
{"formula": "CaSiP2", "space_group": "P4_12_12", "property": "surface energy and band edges", "of": {"face": "(0 0 1)", "termination": "2 P, with Ca at 0.76 Å beneath it as cut"}, "method": {"name": "r²SCAN on a slab, with HSE06 for the band edges that are marked so", "program": "dft", "known_error": "In our tests on ten faces, ionisation energies were on average 0.4 eV off in HSE06 and 0.8 in r²SCAN, and up to 1.1 and 1.7 too low (MgO), and seven faces' affinities 0.3 and 0.4 eV off on average, and up to 0.9 and 1.2; the surface energy is untested."}, "notes": ["The cut breaks 15.5 Ca–P (2.91 to 2.98 Å) bonds per nm², for the two new faces together.", "The slab is bare and stoichiometric. A learned potential (PET-OMat) chose its cut and starting positions, from which r²SCAN relaxed it, with its middle held. A reconstruction may have been missed.", "The remaining notes are on the crystal's structure and ground state.", "The gap in r²SCAN is typically 20 to 30% too narrow, by our tests."], "values": {"surface_energy_J_per_m2": 0.75, "ionisation_energy_eV": 5.31, "electron_affinity_eV": 4.02, "ionisation_energy_hse06_eV": 5.57, "electron_affinity_hse06_eV": 3.85, "gap_at_face_eV": 1.28, "tensile_surface_stress_averaged_over_directions_N_per_m": 0.6, "outer_atoms_move_out_from_slab_middle_A": {"P": 0.09}}, "structure": {"cell": {"a": 7.185, "c": 26.24}, "sites": [["Ca", "8b", 0.1229, 0.1544, 0.0689], ["Ca", "8b", 0.1286, 0.3444, 0.6858], ["Si", "8b", 0.1148, 0.627, 0.7943], ["Si", "8b", 0.1157, 0.124, 0.8], ["P", "4a", 0.3653, 0.3653, 0], ["P", "4a", 0.8831, 0.8831, 0], ["P", "8b", 0.0668, 0.8688, 0.8482], ["P", "8b", 0.072, 0.3821, 0.8474], ["P", "8b", 0.1132, 0.6324, 0.4917]], "relaxed_in": "r²SCAN", "starting_structure": "a calculated one from the Materials Project", "slab": {"atoms": 128, "thickness_A": 52.5, "surface_cell": {"a": 7.18, "b": 7.18, "gamma": 90.0}}}, "ground_state": {"method": "r²SCAN", "program": "dft", "energy_above_hull_meV_per_atom": 14, "magnetic_order": "none"}, "notes_on_the_results": {"notes": ["The remaining notes are on the crystal's structure and ground state.", "An estimate puts this formula's other structure higher. It rests on a stored DFT result in the DFT code's r²SCAN+rVV10, shifted by a fit to the scale of the DFT code's r²SCAN. Only the shift depends on a structure that a learned potential relaxed."]}, "run_times": {"this_property": ["The learned potential PET-OMat, first guess at the structure, which DFT may not use (64 atoms): 10 s on 4 vCPUs (AMD EPYC).", "The learned potential PET-OMat, screening and relaxations of candidate slabs, 4 runs: from 3.7 min (at most 128 atoms, 1 face) to 8.2 min (at most 200 atoms, 5 faces) on 16 vCPUs (AMD EPYC), summing to 22 min.", "r²SCAN relaxation in a fixed cell, 3 runs (cell with vacuum): from 4 s (64 atoms, 9 k-points, 4 steps) to 19 s (128 atoms, 12 k-points, 9 steps) on one H100 GPU, summing to 31 s.", "r²SCAN relaxation in a fixed cell (128 atoms, 3 k-points, cell with vacuum, 12 steps): 4.6 min on 16 vCPUs (AMD EPYC).", "r²SCAN single point, 3 runs (64 atoms): from 29 s (9 k-points) to 2.8 min (9 k-points, cell with vacuum) on 4 vCPUs, summing to 5.9 min.", "r²SCAN single point, 2 runs: 7 s (128 atoms, 8 k-points, cell with vacuum) and 8 s (64 atoms, 176 k-points) on one H100 GPU.", "r²SCAN single point (128 atoms, 16 k-points, cell with vacuum): 5.6 min on 16 vCPUs (AMD EPYC).", "r²SCAN relaxation in a fixed cell, 4 runs (cell with vacuum): from 2.3 min (128 atoms, 9 k-points, 4 steps) to 26 min (192 atoms, 12 k-points, 8 steps) on 16 vCPUs, summing to 36 min.", "r²SCAN single point, 11 runs: from 13 s (64 atoms, 4 k-points, cell with vacuum) to 14 min (192 atoms, 16 k-points, cell with vacuum) on 16 vCPUs, summing to 62 min.", "r²SCAN single point with band energies, 5 runs: from 15 s (64 atoms, 9 k-points, bands at 1 k-point) to 28 min (192 atoms, 16 k-points, bands at 11 k-points, cell with vacuum) on 16 vCPUs (Intel Xeon), summing to 50 min.", "HSE06 single point with band energies (64 atoms, 9 k-points, bands at 2 k-points): 74 s on 32 vCPUs (Intel Xeon).", "HSE06 single point, 2 runs (cell with vacuum): 1.7 min (64 atoms, 4 k-points) and 20 min (128 atoms, 3 k-points) on 16 vCPUs.", "Together these used 55 vCPU-hours and 45 s of an H100.", "These runs were for 5 cuts of its faces together."]}}